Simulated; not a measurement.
{"formula": "LaBiS", "space_group": "P4/nmm", "property": "relaxed structure and formation energy", "method": {"name": "r²SCAN+rVV10", "program": "dft"}, "notes": ["A learned potential took the relaxation's first steps, and DFT finished it. No distortion of lower symmetry was looked for, except any that an order of spins or orbitals brings, so the crystal may be unstable against one.", "The hull is built from a list of measured and predicted phases of these elements, in the same method. Most of those were relaxed by a learned potential and then loosely by DFT, which in a few left the potential's cell as it was.", "Without spin–orbit coupling, which lowers free atoms of Tl, Pb, Bi and Po, the cohesive energy is too high.", "The formation energy is relative to double hcp La, rhombohedral Bi and orthorhombic S₈.", "Our list of phases has no other structure of this formula, so none was compared."], "values": {"formation_energy_eV_per_atom": -1.732, "energy_above_hull_meV_per_atom": 0, "cohesive_energy_eV_per_atom": 5.02, "band_gap_eV": 0.0, "states_at_fermi_level_per_eV_per_atom": null, "unenhanced_sommerfeld_coefficient_mJ_per_K2_per_mol_of_atoms": null, "density_g_per_cm3": 7.59, "volume_Å3_per_atom": 27.72, "magnetic_order": "none", "formation_energy_with_spin_orbit_eV_per_atom": -1.723, "band_gap_with_spin_orbit_eV": 0.0, "states_at_fermi_level_with_spin_orbit_per_eV_per_atom": null, "dimensions_of_bonding": 3, "is_polar": false, "nearest_neighbours_Å": {"La–S": 2.87, "Bi–Bi": 3.03}, "neighbours": {"La": "5 S (1 at 2.87 and 4 at 3.07 Å) and 4 Bi at 3.56 Å", "Bi": "4 Bi at 3.03 Å and 4 La at 3.56 Å", "S": "5 La (1 at 2.87 and 4 at 3.07 Å) [SLa₅ square pyramid]"}, "lowest_mixture_of_other_formulas": [{"formula": "La2S3", "space_group": "Pnma", "share_of_atoms": 0.556, "formation_energy_eV_per_atom": -2.538, "structure_is_from": "the Materials Project"}, {"formula": "LaBi2", "space_group": "C2/m", "share_of_atoms": 0.333, "formation_energy_eV_per_atom": -0.887, "structure_is_from": "our own calculations"}, {"formula": "Bi", "share_of_atoms": 0.111}], "energy_above_that_mixture_meV_per_atom": -26}, "structure": {"origin_choice": 2, "cell": {"a": 4.28, "c": 9.083}, "sites": [["La", "2c", 0.25, 0.25, 0.3126], ["Bi", "2a", 0.75, 0.25, 0], ["S", "2c", 0.25, 0.25, 0.6286]], "relaxed_in": "r²SCAN+rVV10", "before_relaxation": {"source": "a calculated one from the Alexandria database", "space_group": "P4/nmm", "origin_choice": 2, "cell": {"a": 4.307, "c": 9.159}, "sites": [["La", "2c", 0.25, 0.25, 0.3158], ["Bi", "2a", 0.75, 0.25, 0], ["S", "2c", 0.25, 0.25, 0.6288]]}}, "notes_on_the_results": {"notes": ["The values with spin–orbit coupling rest on a further run, with no atom moved. All the others leave it out. Its states at the Fermi level have no value with spin–orbit coupling, since the further runs, on their own k-points, don't agree well enough with the ground state.", "Through its 5 S, La shares edges with 8 La, and corners with 4 La (La–S–La 160°). That count leaves out Bi.", "The relaxed crystal is itself among the listed phases, one built by analogy with a form of LaAsS.", "No lower state came from starting with parallel spins.", "It has no gap, as the valence and conduction bands overlap, by at least 0.34 eV.", "With spin–orbit coupling it has no gap, as the valence and conduction bands overlap by at least 0.35 eV. Without it there is none, as they overlap by at least 0.34 eV. The two overlaps come from different k-points, so a change in them needn't all be the coupling's.", "No value is given for the states at the Fermi level or the Sommerfeld coefficient, since the k-mesh may be too coarse for them."], "on_the_method": {"known_error": "On compounds with a large volume per atom in our tests, it missed measured formation enthalpies by 0.06 eV per atom and volumes by 1.7% on average. Its competing phases and elements may have used any of our builds. Put on one zero, their energies agreed within 0.13 meV per atom in nine of ten, but about one magnetic run in fifty ended in another state."}}, "run_times": {"relaxation_and_ground_state": ["The learned potential PET-MAD, first guess at the structure, which DFT may not use (6 atoms): 11 s on 4 vCPUs (AMD EPYC).", "r²SCAN+rVV10 single point, 6 runs (6 atoms): from 8 s (192 k-points, light settings) to 13 s (512 k-points) on 4 vCPUs (AMD EPYC), summing to 61 s.", "r²SCAN+rVV10 relaxation (6 atoms, 216 k-points, 6 steps): 15 s on 4 vCPUs (AMD EPYC).", "r²SCAN+rVV10 single point with band energies, 2 runs (6 atoms, 294 k-points): 6 s (bands at 144 k-points) and 10 s (bands at 424 k-points) on 16 vCPUs (AMD EPYC).", "r²SCAN+rVV10 single point with band energies, 2 runs (6 atoms, 294 k-points): 11 s (bands at 15 k-points) and 14 s (bands at 44 k-points) on 4 vCPUs (AMD EPYC).", "r²SCAN+rVV10 single point with density of states (6 atoms, 128 k-points, 1,024-point k-mesh for the density of states): 17 s on 4 vCPUs (AMD EPYC).", "r²SCAN+rVV10+SOC single point with density of states (6 atoms, 128 k-points, 1,024-point k-mesh for the density of states): 16 s on 16 vCPUs (AMD EPYC).", "r²SCAN+rVV10+SOC single point with band energies (6 atoms, 128 k-points, bands at 12 k-points): 8 s on 16 vCPUs (AMD EPYC).", "Together these used 19 vCPU-minutes."]}}